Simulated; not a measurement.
{"property": "capture of carriers at a defect's level", "host": "4H-SiC", "formula": "SiC", "space_group": "P6_3mc", "defect": "B on a site of C next to Cl on a site of C", "symbol": "B_C–Cl_C", "level": "(+1/0)", "lies_on": "the hexagonal site of C and the quasi-cubic site of C", "series": ["Capture at the levels of B_C–Cl_C in 4H-SiC", "Capture at the (+1/0) level of B_C in 4H-SiC, alone and with a neighbouring defect", "Capture at the (+1/0) level of Cl_C in 4H-SiC, alone and with a neighbouring defect"], "method": "Every value is calculated by DFT, and not measured, in our plane-wave PAW DFT code. Each is under its method's name: the screened hybrid HSE06; DD-r²SCAN, which is r²SCAN with a share of 1/ε∞ = 0.151 of unscreened exact exchange; the middle-range hybrid HISS; or plain r²SCAN, whose gap is too narrow. The cell has 160 sites, on r²SCAN's lattice, with a shifted 2×2×2 k-mesh and smooth cutoffs centred on 390 eV (HSE06, DD-r²SCAN, HISS and r²SCAN). Each charge's start came from a search of many sites, shapes and spins in r²SCAN and HSE06, on an earlier build. HSE06 relaxed those starts. To find two states that a downhill path joins, one charge's structure is then given the other charge and relaxed. Each method relaxed both states at those spins, and followed each along the line through the minima, with closed shells kept unpolarised. Lower electronic states were searched for at both minima's structures, and not at the other points. The points take a looser SCF tolerance than the default, which moved a test's energy by under 0.2 meV. Where the carrier leaves its orbital on the defect, the difference of the two curves is extended as a straight line. Levels have Kumagai and Oba's correction (Phys. Rev. B 89, 195205), and count from that method's own band edges. The ions beyond the cell are added, as a second vibration that a point charge displaces, to the relaxation energies, Huang–Rhys factors, light, barriers and cross-sections. Cross-sections follow Alkauskas, Yan and Van de Walle (Phys. Rev. B 90, 075202), on each method's anharmonic curves. All take HSE06's electron–phonon coupling with the bands within 26 meV of the edge, uncorrected for the cell's charge, and a point charge's Sommerfeld factor at HSE06's harmonic mean mass. That analysis is by our own code. There is no spin–orbit coupling, dispersion term, vibrational entropy or narrowing of the gap by vibrations.", "lab_check": {"result": "This kind missed most of the marks that were set before it was compared with measurements. Only its levels passed. The figures are HSE06's, mostly for Si, Ge and GaN, and no gate oxide or silicon nitride was checked.", "levels": "Passed in HSE06 and DD-r²SCAN, and missed in the other two. 55 of 57 were found, and missed by 0.13 eV on average (10% of the gap), and by up to 0.67. DD-r²SCAN's missed by 0.13, HISS's by 0.18 and r²SCAN's by 0.28. Differences within a host missed by 0.14 eV, which is 90% of their mean size, though those over 0.2 eV had the right sign in 93% of pairs. The only three in oxides (Ga₂O₃ and ZnO) were all about 0.4 eV too shallow (34 to 71% of their depth). HSE06's gaps of GaN and AlN are 8% too narrow, and the other hybrids' 5 to 16% too wide. Oxides' gaps may be further off.", "relaxation_energies": "Missed. 20 were too large by 0.17 eV on average (53% of the measured mean), as an offset and not a factor, and the other hybrids' were larger still. In GaN about 0.07 eV of that comes from how the measured ones are defined. Changes within a host were good to 28%, and those over 0.1 eV had the right sign in 96% of pairs. Ten phonon energies were 37% too low, largely as they leave out the ions beyond the cell.", "light": "Missed. All 16 energies were too low, by 0.45 eV on average (17%; DD-r²SCAN's missed by 12% and HISS's by 11%) and by up to 1.3 in ZnO, though changes over 0.2 eV within a host all had the right sign. Ten widths in GaN were within 11% on average, but their order was unreliable.", "cross_sections": "Missed badly. 30 of 44 got a value. The 16 that release under three times their relaxation energy were off by a median factor of 10, and by up to 10⁵. The other 14 were off by a median factor of about 6,000, and by up to 10¹⁰ or more, nearly all too low, as were all 7 at attractive centres.", "barriers": "Missed. The cross-sections' own had a value for only 11, which missed by 0.02 eV on average, or as much as their size. Of the 16 classical barriers on the curves, 8 were under 0.1 eV, and the rest were 0.12 to 2.3 eV. So a high barrier or a small cross-section here doesn't show that the real capture is slow."}, "known_error": "A random sample, of 69 levels of 25 defects, was repeated in HSE06 in a cell about twice as large, at one k-point. In gaps over 2 eV the levels moved by 0.3% of the gap on average, the relaxation energies by 1.5% of their mean and the barriers by 5% of theirs. In narrower gaps those were 1.3%, 7% and 27%, the last mostly in a few cases. Cross-sections typically moved under twofold, but at worst by over 10⁵ (in Ge). By the later, fuller set of those repeats, about one in nine distances between the minima, and one in seven Huang–Rhys factors, moved by 10% or more. Searching 26 crossings in all coordinates changed their barriers by about 20% of their mean, and lowered 5 by over 0.1 eV. In a small cell, VASP's HSE06 repeated 172 sums of the two relaxation energies to 0.3% of their mean in the wider gaps, and to 0.5% in the narrower. In one more it ended in another electronic state, and was 55% higher. A barrier that rests on an extended curve is rough. Searching 61 defects again, with three times the random moves, found a lower state at 7 of their 183 stable charges (4%).", "definitions": "Q is the mass-weighted distance along the straight line from the higher charge's minimum (x = 0) to the lower's (x = 1). A charge's relaxation energy is its energy at the other's structure above its own minimum. Its phonon energy is from the cell's curvature along Q about that minimum, and its Huang–Rhys factor counts the phonons in its relaxation. A barrier on the curves is the least classical energy at which the two states meet, with the carrier at its band's edge. Tunnelling or a crossing off the line can make a real activation energy far lower, and a repulsive centre's field adds to it. Marcus's is (released − λ)²/4λ, for the mean relaxation energy λ, where the two are within twofold. A capture is inverted if it releases more than the final charge's relaxation energy. Light's energies are vertical ones, between the level and that band's edge. They're given where they lie in the gap and both charges keep the carrier on the defect, and don't show that it glows. A width is at half height, for a Gaussian. It takes one vibration along the line for all those in the cell, and so is narrower than they would give wherever soft and stiff ones both take part. A cross-section is for direct capture by many phonons alone, into one final structure, and is the coefficient over √(3kT/m), with the density-of-states mass. It leaves out capture through excited or hydrogen-like states, other vibrations, Auger capture and light, so a real one can be far larger. The carrier is taken to be in its band, though many oxides trap holes by themselves. A host's atom between the sites, with an empty site beside it, has sometimes just swung aside by about 1 Å, with its bonds whole. A small v is a vacancy.", "notes_with_values_in_HSE06_unless_they_name_another_method": ["Some of these results are doubtful; see the notes after them."], "band_gap_eV": {"HSE06": 3.14, "DD-r²SCAN": 3.5, "HISS": 3.68, "r²SCAN": 2.61}, "level_above_valence_band_eV": {"HSE06": 2.48, "DD-r²SCAN": 2.67, "HISS": 2.9, "r²SCAN": 2.06}, "distance_between_the_minima_u½Å": {"HSE06": 0.93, "DD-r²SCAN": 0.95, "HISS": 0.98, "r²SCAN": 0.89}, "longest_move_of_an_atom_Å": {"HSE06": 0.12, "DD-r²SCAN": 0.12, "HISS": 0.12, "r²SCAN": 0.12}, "part_of_each_relaxation_energy_from_ions_beyond_the_cell_eV": 0.09, "states": [{"charge": 1, "net_spin_μB": 1, "structure_in_HSE06": "One Cl lies on a 4-fold site of C, with 4 Si at 2.22 to 2.48 Å. One B lies on a 4-fold site of C, with 4 Si at 1.85 to 1.94 Å. Those two atoms are 3.16 Å apart.", "relaxation_energy_eV": {"HSE06": 0.46, "DD-r²SCAN": 0.52, "HISS": 0.57, "r²SCAN": 0.41}, "phonon_energy_meV": {"HSE06": 55, "DD-r²SCAN": 60, "HISS": 62, "r²SCAN": 55}, "Huang_Rhys_factor": {"HSE06": 7.4, "DD-r²SCAN": 7.9, "HISS": 8.6, "r²SCAN": 6.7}}, {"charge": 0, "net_spin_μB": 0, "structure_in_HSE06": "One Cl lies on a 4-fold site of C, with 4 Si at 2.22 to 2.60 Å. One B lies on a 4-fold site of C, with 4 Si at 1.85 to 1.94 Å. Those two atoms are 3.16 Å apart. Of the host's other atoms, these have drawn together: Si–Si from 3.08 to 2.47 Å, Si–Si from 3.08 to 2.49 Å and Si–Si from 3.08 to 2.48 Å.", "relaxation_energy_eV": {"HSE06": 0.31, "DD-r²SCAN": 0.36, "HISS": 0.41, "r²SCAN": 0.28}, "phonon_energy_meV": {"HSE06": 54, "DD-r²SCAN": 58, "HISS": 61, "r²SCAN": 52}, "Huang_Rhys_factor": {"HSE06": 4.8, "DD-r²SCAN": 5.5, "HISS": 5.9, "r²SCAN": 4.5}}], "electron_capture": {"reaction": "B_C–Cl_C(+1) + e⁻ → B_C–Cl_C(0)", "centre": "attractive", "energy_released_eV": {"HSE06": 0.66, "DD-r²SCAN": 0.83, "HISS": 0.78, "r²SCAN": 0.55}, "barrier_on_the_curves_eV": {"HSE06": "not found, as the level stops moving", "DD-r²SCAN": "not found, as the level stops moving"}, "Marcus's_barrier_eV": {"HSE06": 0.05, "DD-r²SCAN": 0.09, "HISS": 0.04, "r²SCAN": 0.03}, "emitted_light_eV": {"HSE06": 0.35, "DD-r²SCAN": 0.47, "HISS": 0.38, "r²SCAN": 0.26}, "its_width_at_0_K_eV": {"DD-r²SCAN": 0.33}, "absorbed_light_that_frees_the_carrier_eV": {"HSE06": 1.12, "DD-r²SCAN": 1.35, "HISS": 1.36, "r²SCAN": 0.96}, "doubts_on_the_cross_section": "An attractive centre often captures much faster through its hydrogen-like states.", "direct_multiphonon_cross_section_at_300_K_cm²": {"HISS": 1.7e-14, "r²SCAN": 4e-14}, "in_HSE06": {"coupling_eV_per_u½Å": 0.096, "coupling_taken_at": "B_C–Cl_C(0)", "Sommerfeld_factor_at_300_K": 9.5}}, "hole_capture": {"reaction": "B_C–Cl_C(0) + h⁺ → B_C–Cl_C(+1)", "centre": "neutral", "energy_released_eV": {"HSE06": 2.48, "DD-r²SCAN": 2.67, "HISS": 2.9, "r²SCAN": 2.06}, "barrier_rests_on_an_extended_curve_in": "HSE06, DD-r²SCAN, HISS and r²SCAN", "Marcus's_barrier_eV": {"HSE06": "over 2.5", "DD-r²SCAN": "over 2.5", "HISS": "over 2.5", "r²SCAN": 2.12}, "emitted_light_eV": {"HSE06": 2.03, "DD-r²SCAN": 2.15, "HISS": 2.32, "r²SCAN": 1.65}, "its_width_at_0_K_eV": {"HSE06": 0.46, "DD-r²SCAN": 0.49, "HISS": 0.51, "r²SCAN": 0.44}, "absorbed_light_that_frees_the_carrier_eV": {"HSE06": 2.79, "DD-r²SCAN": 3.03, "HISS": 3.31, "r²SCAN": 2.34}, "doubts_on_the_cross_section": "In HSE06 the capture releases over three times its relaxation energy, where one vibration gives far too little, and other routes usually take over. The coupling along the line is very weak, as it is where symmetry forbids it, so other vibrations, or a band just past the edge, may carry the capture.", "direct_multiphonon_cross_section_at_300_K_cm²": {"HSE06": "under 1e-24", "DD-r²SCAN": "under 1e-24", "HISS": "under 1e-24", "r²SCAN": "under 1e-24"}, "in_HSE06": {"coupling_eV_per_u½Å": 0.0013, "coupling_taken_at": "B_C–Cl_C(+1)", "Sommerfeld_factor_at_300_K": 1.0}}, "agreement_between_methods": {"the_level_lies": {"in the gap's upper half": "HSE06, DD-r²SCAN, HISS and r²SCAN"}, "the_lower_barrier_on_the_curves_is": {"the electron's": "HISS and r²SCAN"}, "the_electron's_capture_is": {"inverted": "HSE06, DD-r²SCAN, HISS and r²SCAN"}, "the_hole's_capture_is": {"inverted": "HSE06, DD-r²SCAN, HISS and r²SCAN"}, "range_of_λ_among_the_hybrids_as_percent_of_its_mean": 24}, "atoms_in_HSE06": {"orbital_that_takes_the_carrier": "By Löwdin's projections at x = 0.5 and one k-point, which can make like atoms differ, it has 31% on Si7 (mostly p), and 21% on the half of the atoms that is furthest from the defect.", "bonds_and_near_distances_that_change_most_Å_from_+1_to_0": ["Si7–Si8 2.623 → 2.475", "Si7–Si9 2.611 → 2.470", "Si7–Si10 2.623 → 2.491", "Si7–Cl1 2.481 → 2.598", "C1–Si8 1.893 → 1.936", "Si9–C2 1.885 → 1.926"], "columns": "atom | place at x = 0, in Å from the defect's middle | move to x = 1, in Å | moments at x = 0 and 1, in μB | Bader charges likewise", "nearest_atoms": ["Cl1 | 0.79 0.46 1.28 | 0.00 0.00 0.01 | 0.02 0.00 | -0.92 -0.92", "B1 | -0.79 -0.46 -1.28 | 0.00 0.00 0.00 | 0.00 0.00 | -2.85 -2.86", "Si1 | 0.79 0.46 -1.03 | 0.00 0.00 0.02 | 0.00 0.00 | 2.62 2.63", "Si2 | -0.77 -2.27 -0.65 | 0.00 0.00 0.00 | 0.00 0.00 | 2.72 2.72", "Si3 | -2.35 0.46 -0.65 | 0.00 0.00 0.00 | 0.00 0.00 | 2.72 2.72", "Si4 | -0.77 -0.45 -3.22 | 0.00 0.00 0.00 | 0.00 0.00 | 2.72 2.72", "Si6 | -1.06 -0.62 1.97 | 0.01 0.00 -0.01 | 0.01 0.00 | 2.83 2.83", "Si8 | 0.78 4.03 4.41 | 0.00 0.00 -0.06 | 0.06 0.00 | 2.83 2.81", "Si9 | -0.76 4.91 1.89 | 0.05 -0.03 0.02 | 0.07 0.00 | 2.84 2.82", "Si10 | 2.31 4.92 1.88 | -0.04 -0.03 0.02 | 0.06 0.00 | 2.85 2.83", "C1 | 0.77 4.01 6.30 | 0.00 0.00 -0.02 | 0.01 0.00 | -2.85 -2.85", "C2 | -2.31 5.77 1.25 | 0.01 -0.01 0.01 | 0.01 0.00 | -2.85 -2.85"]}, "curves_in_HSE06": {"columns": "x | Q in u½Å | the cell's energy in eV above its own minimum, of B_C–Cl_C(+1) | of B_C–Cl_C(0). Brackets mark a point that the curve leaves out, as one charge's electrons are changing their state there or before it, and a dash one that wasn't obtained.", "points": ["-3.33 | -3.11 | 2.621 | –", "-2.79 | -2.60 | 1.706 | (2.267)", "-1.54 | -1.44 | 0.497 | (0.996)", "-0.64 | -0.60 | 0.112 | 0.489", "0.00 | 0.00 | 0.000 | 0.220", "0.25 | 0.23 | 0.021 | 0.135", "0.50 | 0.47 | 0.087 | 0.065", "0.75 | 0.70 | 0.202 | 0.018", "1.00 | 0.93 | 0.370 | 0.000", "1.72 | 1.60 | 1.179 | 0.191", "2.24 | 2.09 | 2.100 | 0.636", "2.77 | 2.59 | (3.351) | 1.426", "3.30 | 3.08 | (4.960) | 2.624"]}, "host_crystal": {"primitive_cell_Å": ["3.0779 0.0000 0.0000", "-1.5390 2.6655 0.0000", "0.0000 0.0000 10.0772"], "supercell_matrix": [[0, 4, 0], [2, -1, -1], [-5, -2, 0]], "nearest_image_Å": 12.3, "means_over_directions_in_r²SCAN": {"optical_permittivity": 6.64, "static_permittivity": 10.0, "mean_longitudinal_optical_phonon_meV": 121}, "masses_of_one_band_and_valley_in_HSE06": {"electron": {"density_of_states": 0.35, "harmonic_mean": 0.34}, "hole": {"density_of_states": 1.6, "harmonic_mean": 0.68}}}, "notes_on_the_results": {"notes_with_values_in_HSE06_unless_they_name_another_method": ["In HSE06 and DD-r²SCAN the level stops moving along the line before it reaches the conduction band. An excited state, which an extended curve may follow, or other motions could still take it there, so this doesn't show that electrons are captured slowly.", "In r²SCAN part of the carrier's orbital lies far from the defect's middle, so its values may depend on the cell's size."]}, "run_times": ["HSE06 relaxation and search for lower electronic states in our DFT code, 3 runs (160 atoms): 23 to 25 s each on one H100.", "HSE06 in our DFT code: both charges' relaxations, the points of both curves, and the searches for lower electronic states (160 atoms): 171 s on one H100.", "HSE06 relaxation of the perfect supercell, and band edges in the primitive cell, in our DFT code (160 atoms): 12 s on one H200.", "HSE06 electron–phonon couplings with the band edges in our DFT code (160 atoms): 111 s on one H100.", "DD-r²SCAN in our DFT code: both charges' relaxations, the points of both curves, and the searches for lower electronic states (160 atoms): 222 s on one H100.", "DD-r²SCAN relaxation of the perfect supercell, and band edges in the primitive cell, in our DFT code (160 atoms): 15 s on one H100.", "HISS in our DFT code: both charges' relaxations, the points of both curves, and the searches for lower electronic states (160 atoms): 256 s on one H100.", "HISS relaxation of the perfect supercell, and band edges in the primitive cell, in our DFT code (160 atoms): 33 s on one H200.", "r²SCAN in our DFT code: both charges' relaxations, the points of both curves, and the searches for lower electronic states (160 atoms): 875 s on 32 vCPUs (AMD EPYC 9755).", "r²SCAN relaxation of the perfect supercell, and band edges in the primitive cell, in our DFT code (160 atoms): 17 s on 32 vCPUs (AMD EPYC)."]}